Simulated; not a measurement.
{"formula": "BaBi3Sb", "space_group": "P-1", "property": "Mössbauer parameters", "of": {"nucleus": "121Sb"}, "method": {"name": "r²SCAN+rVV10", "program": "dft", "known_error": "In our tests its isomer shifts missed 16 measured ones by 0.5 mm/s on average, and its quadrupole couplings missed 83 measured ones of various elements, three of them Sb's, by 10% in the median."}, "notes": ["The parameters are for atoms at rest. The coupling is eQVzz, for a tabulated quadrupole moment Q of −543 mb (Stone, IAEA, INDC(NDS)-0833, 2021).", "The isomer shift is against InSb, from the density at the nucleus by a straight line that is fitted to measured shifts. In our tests that line put InSb itself at +0.47 mm/s, and not at zero. How well it ranks similar crystals hasn't been tested.", "Spin–orbit coupling is left out, which can move the gradients at and beside Bi and Sb. In our tests it moved some heavy elements' by next to nothing, and Bi's in Bi₂Se₃ by over half."], "caution": "The crystal's structure or ground state is in some doubt; see the notes after the results.", "structure": {"cell": {"a": 6.499, "b": 6.554, "c": 8.763, "alpha": 76.51, "beta": 75.33, "gamma": 81.2}, "sites": [["Ba", "2i", 0.2449, 0.235, 0.1793], ["Bi", "2i", 0.0376, 0.3065, 0.653], ["Bi", "2i", 0.3254, 0.841, 0.5548], ["Bi", "2i", 0.4558, 0.3713, 0.7396], ["Sb", "2i", 0.1798, 0.8363, -0.0035]], "relaxed_in": "r²SCAN+rVV10", "starting_structure": "a calculated one from the Alexandria database"}, "values": {"sites": {"Sb": {"isomer_shift_mm_per_s": -1.51, "quadrupole_coupling_mm_per_s": 16.03, "Vzz_1e21_V_per_m2": -36.6, "asymmetry": 0.35, "Vzz_axis": "at 89° to its shortest bond (to Sb)"}}}, "ground_state": {"method": "r²SCAN+rVV10", "program": "dft", "energy_above_hull_meV_per_atom": 97, "magnetic_order": "none"}, "notes_on_the_results": {"notes": ["By Löwdin's projections, Sb's valence shell holds 1.70 s and 3.42 p electrons, of which the p orbital along the axis of Vzz holds 1.41 electrons, and the two across it 1.01 each on average. These counts move charge from anions to cations, so they compare only between sites with like neighbours, and to about 0.03 electron. They can explain a change of tens of percent in a gradient, but no smaller one. In a few test crystals an s electron was worth about −19 mm/s of shift, and a p electron +1.", "The remaining notes are on the crystal's structure and ground state.", "Started from a learned potential's guess instead, DFT relaxes the crystal into another form, with space group P-1 and 35.89 Å³ per atom, which is 16 meV per atom lower, and which the energy above the hull doesn't count."]}, "run_times": {"this_property": ["r²SCAN+rVV10 single point with electric field gradients, 2 runs (10 atoms): 26 s (600 k-points) and 55 s (1,280 k-points) on 16 vCPUs (AMD EPYC).", "r²SCAN+rVV10 single point (10 atoms, 280 k-points): 21 s on 16 vCPUs (AMD EPYC).", "Together these used 27 vCPU-minutes."]}}